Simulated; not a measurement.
{"formula": "BaPdNpTe3", "space_group": "P2_1/m", "property": "electric field gradients and quadrupole couplings", "method": {"name": "r²SCAN+rVV10", "program": "our DFT code", "known_error": "In our tests on 74 crystals, none a known magnet or with a U, 83 quadrupole couplings lay typically 10% from the measured ones, but small ones can be far off, and in four salts with nearly degenerate d orbitals Fe's Mössbauer splittings were mostly 1.6 to 3 times too large."}, "notes": ["The gradients are for atoms at rest. Vzz is the tensor's principal value of largest size. A coupling is the size of eQVzz/h, for the isotope's tabulated quadrupole moment Q (Stone, IAEA, INDC(NDS)-0833, 2021). A site's number counts its element's sites in the structure's order.", "Spin–orbit coupling is left out, which can move the gradients at and beside Np and Te. In our tests it moved some heavy elements' by next to nothing, and Bi's in Bi₂Se₃ by over half.", "The gradient at Pd is what is left of large parts that cancel. In our repeats of gradients over 0.3 × 10²¹ V/m² that passed our other checks, our DFT code's and VASP's sizes differed by over a quarter at 3 of 36 sites of Pd and 12 of 55 of Pt.", "The gradients are those of the magnetic state, whose order, uneven filling of the orbitals or slight distortion can give a site a gradient or an asymmetry that the structure's symmetry forbids. Where it makes a site's atoms differ, the largest is given. An NQR line leaves out the hyperfine field of that order, which would split it.", "The remaining notes are on the crystal's structure and ground state.", "A partly filled 5f shell has several states in r²SCAN, and a calculation can end in one that is up to 0.1 eV per atom above the lowest, with another gap and another ranking of the magnetic orders. In our tests, r²SCAN's volumes for metals with moments on uranium, plutonium or americium ran from 6% too small to 15% too large.", "The ground state's moments on neptunium are the spins alone, without the orbital moments that spin–orbit coupling brings. The real moments on neptunium, and their order, may be quite different, and in many such metals they vanish.", "DFT can miss strong correlation in the 5f bands of neptunium, so the real states at the Fermi level may be quite different.", "r²SCAN+rVV10 can give a metal moments that are too large, or that the real one lacks, and can choose the wrong order."], "caution": "Some of these results are doubtful; see the notes after them.", "values": {"sites": {"Ba": {"Vzz_1e21_V_per_m2": 2.56, "asymmetry": 0.22, "Vzz_axis": "at 45° to its shortest bond (to Te)", "isotope": "137Ba", "quadrupole_coupling_size_MHz": 14.6, "highest_NQR_line_MHz": 7.35}, "Pd": {"Vzz_1e21_V_per_m2": -8.37, "asymmetry": 0.95, "isotope": "105Pd", "quadrupole_coupling_size_MHz": 134, "highest_NQR_line_MHz": 35.6}, "Np": {"Vzz_1e21_V_per_m2": null}, "Te1": {"Vzz_1e21_V_per_m2": 11.2, "asymmetry": 0.1}, "Te2": {"Vzz_1e21_V_per_m2": -1.37, "asymmetry": 0.84}, "Te3": {"Vzz_1e21_V_per_m2": -33.6, "asymmetry": 0.08}}}, "structure": {"cell": {"a": 9.309, "b": 4.518, "c": 9.888, "beta": 104.18}, "sites": [["Ba", "2e", 0.1831, 0.25, 0.2446], ["Pd", "2e", 0.0859, 0.25, 0.5766], ["Np", "2e", 0.6773, 0.25, 0.1582], ["Te", "2e", 0.1038, 0.25, 0.8718], ["Te", "2e", 0.5562, 0.25, 0.8257], ["Te", "2e", 0.7883, 0.25, 0.4775]], "relaxed_in": "r²SCAN+rVV10", "starting_structure": "a calculated one from the Alexandria database"}, "ground_state": {"method": "r²SCAN+rVV10", "program": "our DFT code", "energy_above_hull_meV_per_atom": 31, "magnetic_order": "ferromagnetic", "kind_of_order_is_decided_in_this_method": false}, "notes_on_the_results": {"notes": ["In 10²¹ V/m², Vzz comes out as +4.3 (asymmetry 0.07) at Np. That isn't given as a value, since the f shell may be partly filled, and this calculation can't be relied on for which of its orbitals are filled.", "At Pd, Te1, Te2 and Te3, a coarser mesh of k-points may change the gradient by up to a quarter, or by 0.04 × 10²¹ V/m² where it is small.", "Where the asymmetry is near 1, Vzz's sign and axis say little.", "The remaining notes are on the crystal's structure and ground state.", "The magnetic order is undecided, since the states that were compared may fill their orbitals differently."]}, "run_times": {"this_property": ["Our DFT code, r²SCAN+rVV10 single point with electric field gradients, 2 runs (12 atoms, spin-polarised): 16 min (480 k-points) and 18 min (240 k-points) on 16 vCPUs (Intel Xeon)."]}}